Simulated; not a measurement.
{"formula": "Sr3Cr2O8", "space_group": "C2", "property": "relaxed structure and ground state", "method": {"name": "HSEsol", "program": "dft", "in_general": "The crystal is relaxed with density functional theory in a plane-wave PAW code, using HSEsol, a hybrid of PBEsol with a quarter of exact exchange at short range, with spin. DFT starts from a learned potential's guess (PET-MAD or PET-OMat) where that lies near the starting structure, and from the starting structure too where the guess goes far. A few collinear magnetic orders are tried wherever a moment survives, and the relaxation keeps the starting symmetry unless such an order lowers it. All this is at 0 K, for perfectly ordered crystals, without zero-point energy, spin–orbit coupling, a Hubbard U or long-range dispersion forces. Here r²SCAN relaxes each crystal first and searches its magnetic orders. HSEsol then relaxes it again on a coarser k-mesh, and its energy is corrected to the usual mesh by the change that r²SCAN shows between the two. In HSE06, where we tested it, that leaves an error of about 2 meV per atom in an insulator, and up to 20 in a metal. Where both functionals give a crystal no moments and a gap of over 0.15 eV, and r²SCAN shows that the coarser mesh displaces its structure, that is corrected in the same way.", "caveats": ["HSEsol keeps HSE06's screening length, which HSE06's authors chose partly by its agreement with 13 solids' measured band gaps, and this crystal may have been among them."]}, "caution": "Some of these results are doubtful; see the notes after them.", "structure": {"cell": {"a": 9.544, "b": 5.498, "c": 7.355, "beta": 115.47}, "sites": [["Sr", "2a", 0, 0, 0], ["Sr", "4c", 0.203, 0.9611, 0.6091], ["Cr", "4c", 0.0941, 0.4628, 0.783], ["O", "4c", 0.0119, 0.7167, 0.2968], ["O", "4c", 0.0231, 0.2219, 0.3137], ["O", "4c", 0.175, 0.4166, 0.0295], ["O", "4c", 0.2311, 0.4645, 0.6963]], "relaxed_in": "HSEsol", "starting_structure": "a measured one from the Crystallography Open Database", "before_relaxation": {"space_group": "R-3m", "cell": {"a": 5.562, "c": 20.221}, "sites": [["Sr", "3a", 0, 0, 0], ["Sr", "6c", 0, 0, 0.203], ["Cr", "6c", 0, 0, 0.405], ["O", "6c", 0, 0, 0.323], ["O", "18h", 0.164, 0.836, 0.103]]}}, "values": {"volume_Å3_per_atom": 13.4, "density_g_per_cm3": 4.72, "formation_energy_eV_per_atom": -2.523, "band_gap_eV": 2.21, "least_direct_gap_eV": 2.28, "magnetic_order": "ferromagnetic", "net_spin_moment_μB_per_formula_unit": 2.0, "largest_atomic_spin_moment_μB": 0.74}, "measured": ["Measured at an unlisted temperature, in space group R-3m: a = 5.562 Å and c = 20.221 Å (Cuno and Müller-Buschbaum, Zeitschrift für anorganische und allgemeine Chemie, 1989; COD 2002131). The relaxed volume is 3.5% smaller. The relaxed crystal is less symmetric than the measured one: its cell's shape differs by strains of up to 0.3%, and its atoms are displaced by up to 0.24 Å."], "notes_on_the_results": {"notes": ["Relaxed Sr₃Cr₂O₈: space group C2, 13 atoms in the primitive cell, 13.40 Å³ per atom, 4.72 g/cm³", "The crystal began in space group R-3m with 13 atoms in the primitive cell, and lost some of that symmetry.", "Neighbours: Sr1 has 10 O (8 at 2.53 to 2.79 and 2 at 3.23 Å) [2 more O at 3.58 Å]. Sr2 has 10 O at 2.41 to 2.87 Å. Cr has 4 O (1 at 1.66 and 3 at 1.68 Å) [CrO₄ tetrahedron, angles 105 to 116°]. O1, O2 and O4 have 1 Cr at 1.68 Å and 4 Sr at 2.53 to 2.87 Å. O3 has 1 Cr at 1.66 Å and 3 Sr (1 at 2.41, 1 at 2.79 and 1 at 3.23 Å). The shortest Sr–Cr distance is 3.33 Å, Sr–Sr 3.49 Å and Cr–Cr 3.76 Å.", "Formation energy: −2.523 eV per atom, from fcc Sr (space group Fm-3m, ferromagnetic in the lowest state that our search found in HSEsol, unlike the real metal), antiferromagnetic bcc Cr (space group Im-3m) and O₂ molecules.", "Magnetism: ferromagnetic, with a net moment of 2.00 μB per formula unit (μ₀M = 0.134 T). The moments within atomic spheres, whose radii are about 0.4 of each atom's shortest bond and so grow with it, are Cr 0.74 μB. r²SCAN's lowest order has no gap, so the orders were also searched in r²SCAN with a U, and its best with opposed spins was then relaxed in HSEsol too. In HSEsol that lies 2.1 meV per Cr above parallel spins. In r²SCAN itself, the best order with opposed spins lies within 0.1 meV per Cr of parallel spins.", "r²SCAN had relaxed the crystal to 13.84 Å³ per atom.", "The first relaxation, in r²SCAN, ended with no gap, so HSEsol was also started from the starting structure. That start ended within 4 meV per atom of the first, which is too near to rank them on these k-meshes. The first one's result is given.", "Band gap (HSEsol): 2.21 eV, indirect, from the zone-boundary point k = (0.5, 0.5, 0) to a point near k = (0.4, 0.24, −0.62). Both edges belong to the majority spin. The least direct gap within one spin is 2.28 eV, at the zone-boundary point k = (0.5, 0.5, 0). On this structure r²SCAN's gap is 0.23 eV, and its least direct gap within one spin is 0.30 eV. Here k is in the reciprocal axes of the conventional cell."]}, "run_times": {"this_calculation": ["r²SCAN single point, 31 runs: from 5 s (13 atoms, 128 k-points, light settings) to 3.1 min (13 atoms, 108 k-points, spin-polarised, light settings) on 4 vCPUs, summing to 18 min.", "r²SCAN single point, 37 runs (spin-polarised): from 6 s (26 atoms, 64 k-points, light settings) to 5.5 min (26 atoms, 392 k-points) on 16 vCPUs, summing to 36 min.", "r²SCAN relaxation, 6 runs (spin-polarised): from 93 s (13 atoms, 245 k-points, 6 steps) to 10 min (26 atoms, 120 k-points, 10 steps) on 16 vCPUs, summing to 30 min.", "r²SCAN+U single point, 30 runs: from 4 s (13 atoms, 108 k-points, light settings) to 1.8 min (13 atoms, 245 k-points, spin-polarised) on 4 vCPUs, summing to 14 min.", "r²SCAN+U single point, 8 runs (26 atoms, spin-polarised, light settings): from 10 s (64 k-points) to 26 s (54 k-points) on 16 vCPUs, summing to 2.1 min.", "r²SCAN+U search for the lowest filling of the orbitals, 4 runs (13 atoms, 16 k-points, spin-polarised, light settings): 8 to 84 s each on 4 vCPUs, summing to 2.9 min.", "HSEsol single point, 16 runs (spin-polarised): from 50 s (13 atoms, 4×4×4 k-mesh) to 18 min (26 atoms, 32 k-points) on 16 vCPUs, summing to 96 min.", "HSEsol single point, 2 runs (26 atoms, 49 k-points, spin-polarised): 9.0 to 9.8 min each on 32 vCPUs (Intel Xeon).", "PBEsol+U single point, 27 runs (spin-polarised): from 4 s (13 atoms, 16 k-points) to 50 s (26 atoms, 9 k-points) on 4 vCPUs, summing to 5.5 min.", "PBEsol+U single point (26 atoms, 9 k-points, spin-polarised): 28 s on 16 vCPUs (Intel Xeon).", "PBEsol+U search for the lowest filling of the orbitals, 8 runs (spin-polarised, light settings): from 41 s to 5.5 min (both of those: 26 atoms, 9 k-points) on 4 vCPUs, summing to 12 min.", "HSEsol relaxation (26 atoms, 49 k-points, spin-polarised, 6 steps): 36 min on 32 vCPUs (Intel Xeon).", "HSEsol relaxation, 6 runs (spin-polarised): from 8.2 min (13 atoms, 98 k-points, 2 steps) to 2.5 h (13 atoms, 98 k-points, 13 steps) on 16 vCPUs, summing to 6.6 h.", "PBEsol+U single point, with its SCF unconverged (13 atoms, 16 k-points, spin-polarised): 22 s on 4 vCPUs (AMD EPYC).", "r²SCAN single point with band energies, 3 runs (13 atoms, 540 k-points, spin-polarised): from 51 s (bands at 61 k-points) to 1.9 min (bands at 217 k-points) on 16 vCPUs, summing to 4.0 min.", "HSEsol single point with band energies (13 atoms, 48 k-points, bands at 4 k-points, spin-polarised): 3.4 min on 16 vCPUs (Intel Xeon).", "Together these used 183 vCPU-hours."]}}